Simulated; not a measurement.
{"formula": "C5H11KO8S", "space_group": "P2_1", "property": "electric field gradients and quadrupole couplings", "method": {"name": "r²SCAN+rVV10", "program": "dft", "known_error": "In our tests on 74 crystals, 83 quadrupole couplings of various elements lay typically 10% from the measured ones, and within 25% four times in five, though small ones can be far off."}, "notes": ["The gradients are for atoms at rest. Vzz is the tensor's principal value of largest size. A coupling is the size of eQVzz/h, for the isotope's tabulated quadrupole moment Q (Stone, IAEA, INDC(NDS)-0833, 2021). A site's number counts its element's sites in the structure's order.", "Our tests had no ²H. Where water or a CH₃, NH₃ or NH₄ group turns, a measured coupling is an average, and can be far smaller.", "The remaining notes are on the crystal's structure and ground state.", "The gap in r²SCAN+rVV10 is typically 20 to 30% too narrow, by our tests."], "caution": "Some of these results are doubtful; see the notes after them.", "values": {"sites": {"K": {"Vzz_1e21_V_per_m2": 0.88, "asymmetry": 0.45, "Vzz_axis": "at 84° to its shortest bond (to O)", "isotope": "39K", "quadrupole_coupling_size_MHz": 1.28, "highest_NQR_line_MHz": 0.659}, "H1": {"Vzz_1e21_V_per_m2": 2.58, "asymmetry": 0.05, "isotope": "2H", "quadrupole_coupling_size_MHz": 0.179, "highest_NQR_line_MHz": 0.136}, "H2": {"Vzz_1e21_V_per_m2": 3.47, "asymmetry": 0.15, "isotope": "2H", "quadrupole_coupling_size_MHz": 0.24, "highest_NQR_line_MHz": 0.189}, "H3": {"Vzz_1e21_V_per_m2": 3.3, "asymmetry": 0.15, "isotope": "2H", "quadrupole_coupling_size_MHz": 0.228, "highest_NQR_line_MHz": 0.179}, "H4": {"Vzz_1e21_V_per_m2": 2.62, "asymmetry": 0.03, "isotope": "2H", "quadrupole_coupling_size_MHz": 0.181, "highest_NQR_line_MHz": 0.137}, "H5": {"Vzz_1e21_V_per_m2": 3.27, "asymmetry": 0.17, "isotope": "2H", "quadrupole_coupling_size_MHz": 0.226, "highest_NQR_line_MHz": 0.179}, "H6": {"Vzz_1e21_V_per_m2": 2.6, "asymmetry": 0.05, "isotope": "2H", "quadrupole_coupling_size_MHz": 0.18, "highest_NQR_line_MHz": 0.137}, "H7": {"Vzz_1e21_V_per_m2": 3.8, "asymmetry": 0.16, "isotope": "2H", "quadrupole_coupling_size_MHz": 0.263, "highest_NQR_line_MHz": 0.207}, "H8": {"Vzz_1e21_V_per_m2": 2.63, "asymmetry": 0.05, "isotope": "2H", "quadrupole_coupling_size_MHz": 0.181, "highest_NQR_line_MHz": 0.138}, "H9": {"Vzz_1e21_V_per_m2": 2.65, "asymmetry": 0.07, "isotope": "2H", "quadrupole_coupling_size_MHz": 0.183, "highest_NQR_line_MHz": 0.141}, "H10": {"Vzz_1e21_V_per_m2": 3.48, "asymmetry": 0.11, "isotope": "2H", "quadrupole_coupling_size_MHz": 0.241, "highest_NQR_line_MHz": 0.187}, "H11": {"Vzz_1e21_V_per_m2": 2.55, "asymmetry": 0.03, "isotope": "2H", "quadrupole_coupling_size_MHz": 0.176, "highest_NQR_line_MHz": 0.134}, "C1": {"Vzz_1e21_V_per_m2": 3.2, "asymmetry": 0.3}, "C2": {"Vzz_1e21_V_per_m2": 3.59, "asymmetry": 0.13}, "C3": {"Vzz_1e21_V_per_m2": 2.87, "asymmetry": 0.8}, "C4": {"Vzz_1e21_V_per_m2": 3.42, "asymmetry": 0.35}, "C5": {"Vzz_1e21_V_per_m2": 3.9, "asymmetry": 0.18}, "O1": {"Vzz_1e21_V_per_m2": -16.1, "asymmetry": 0.96, "isotope": "17O", "quadrupole_coupling_size_MHz": 9.97, "highest_NQR_line_MHz": 2.66}, "O2": {"Vzz_1e21_V_per_m2": 16.3, "asymmetry": 0.89, "isotope": "17O", "quadrupole_coupling_size_MHz": 10.1, "highest_NQR_line_MHz": 2.71}, "O3": {"Vzz_1e21_V_per_m2": 16.2, "asymmetry": 0.95, "isotope": "17O", "quadrupole_coupling_size_MHz": 10.0, "highest_NQR_line_MHz": 2.68}, "O4": {"Vzz_1e21_V_per_m2": -16.9, "asymmetry": 0.93, "isotope": "17O", "quadrupole_coupling_size_MHz": 10.4, "highest_NQR_line_MHz": 2.79}, "O5": {"Vzz_1e21_V_per_m2": 12.1, "asymmetry": 0.24, "isotope": "17O", "quadrupole_coupling_size_MHz": 7.48, "highest_NQR_line_MHz": 2.22}, "O6": {"Vzz_1e21_V_per_m2": 12.4, "asymmetry": 0.18, "isotope": "17O", "quadrupole_coupling_size_MHz": 7.68, "highest_NQR_line_MHz": 2.29}, "O7": {"Vzz_1e21_V_per_m2": -15.2, "asymmetry": 0.98, "isotope": "17O", "quadrupole_coupling_size_MHz": 9.4, "highest_NQR_line_MHz": 2.49}, "O8": {"Vzz_1e21_V_per_m2": 11.8, "asymmetry": 0.1, "isotope": "17O", "quadrupole_coupling_size_MHz": 7.33, "highest_NQR_line_MHz": 2.2}, "S": {"Vzz_1e21_V_per_m2": -2.88, "asymmetry": 0.33, "isotope": "33S", "quadrupole_coupling_size_MHz": 4.82, "highest_NQR_line_MHz": 2.46}}}, "structure": {"cell": {"a": 5.302, "b": 8.932, "c": 9.626, "beta": 103.32}, "sites": [["K", "2a", -0.0019, 0.0003, 0.4351], ["H", "2a", 0.0635, 0.2718, 0.076], ["H", "2a", 0.0378, 0.5468, 0.9057], ["H", "2a", 0.107, 0.2365, 0.7534], ["H", "2a", 0.1267, 0.9679, 0.8098], ["H", "2a", 0.1631, 0.2723, 0.3131], ["H", "2a", 0.2111, 0.6175, 0.1597], ["H", "2a", 0.4133, 0.0225, 0.1283], ["H", "2a", 0.4477, 0.9327, 0.6758], ["H", "2a", 0.4255, 0.4021, 0.1401], ["H", "2a", 0.4558, 0.6852, 0.6397], ["H", "2a", 0.5116, 0.7899, 0.063], ["C", "2a", 0.1387, 0.7588, 0.9168], ["C", "2a", 0.173, 0.8515, 0.7889], ["C", "2a", 0.2194, 0.7385, 0.1799], ["C", "2a", 0.308, 0.817, 0.0581], ["C", "2a", 0.4451, 0.8562, 0.7641], ["O", "2a", 0.0007, 0.7991, 0.6618], ["O", "2a", 0.0193, 0.2992, 0.8117], ["O", "2a", 0.1903, 0.6052, 0.8985], ["O", "2a", 0.2698, 0.9742, 0.0622], ["O", "2a", 0.305, 0.6893, 0.451], ["O", "2a", 0.3166, 0.1796, 0.6529], ["O", "2a", 0.4522, 0.2145, 0.264], ["O", "2a", 0.4829, 0.9198, 0.378], ["S", "2a", 0.4429, 0.7594, 0.3524]], "relaxed_in": "r²SCAN+rVV10", "starting_structure": "a measured one from the Crystallography Open Database"}, "ground_state": {"method": "r²SCAN+rVV10", "program": "dft", "energy_above_hull_meV_per_atom": 177, "magnetic_order": "none"}, "notes_on_the_results": {"notes": ["Where the asymmetry is near 1, Vzz's sign and axis say little."]}, "run_times": {"this_property": ["r²SCAN+rVV10 single point with electric field gradients (52 atoms, 90 k-points): 35 s on 16 vCPUs (AMD EPYC)."]}}